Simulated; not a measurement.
{"formula": "TiMo2S4", "space_group": "C2/m", "property": "Bader charges", "method": {"name": "r²SCAN, with Bader's analysis of the density", "program": "our DFT code", "known_error": "In our tests on over 100 crystals, our DFT code's and VASP's mean charges of an element differed by 0.01 e in the median, and by about 0.3 e at most, in perchlorates, where our DFT code's match a calculation with all the electrons."}, "notes": ["Sites are numbered by element in the order of the structure's list, and are given only where an element's atoms differ by 0.05 e or more.", "A Bader charge is not an oxidation state: in a salt it's usually smaller, and in an alloy it also counts how the atoms share the space.", "Our own script averages the atoms' charges, and gives any maximum of the density on a bond between two like atoms of a non-metal or metalloid to those atoms.", "Electrons between the atoms, as in an electride, count as an atom's unless the density has a maximum there.", "The remaining notes are on the crystal's structure and ground state.", "Without a U, r²SCAN can turn an insulating sulfide or selenide with moments into a metal, as r²SCAN did GaV₄S₈ in our tests, though most such metals had no gap in HSE06 either.", "r²SCAN can give a metal moments that are too large, or that the real one lacks, and can choose the wrong order."], "caution": "The crystal's structure or ground state is in some doubt; see the notes after the results.", "values": {"mean_charges_e": {"Ti": 1.53, "Mo": 1.21, "S": -0.99}, "charges_of_unlike_sites_e": {"S1": -0.89, "S2": -1.09}, "mean_basin_volumes_Å3": {"Ti": 10.3, "Mo": 13.0, "S": 20.4}}, "structure": {"cell": {"a": 13.149, "b": 3.255, "c": 5.978, "beta": 113.11}, "sites": [["Ti", "2a", 0, 0, 0], ["Mo", "4i", 0.2587, 0, 0.3145], ["S", "4i", 0.1113, 0, 0.447], ["S", "4i", 0.3601, 0, 0.0205]], "relaxed_in": "r²SCAN", "starting_structure": "a calculated one from the Materials Project"}, "ground_state": {"method": "r²SCAN", "program": "our DFT code", "energy_above_hull_meV_per_atom": 58, "magnetic_order": "antiferromagnetic"}, "notes_on_the_results": {"notes": ["The remaining notes are on the crystal's structure and ground state.", "Learned potentials relaxed some other structures of this formula and put them higher, and DFT didn't calculate them, so one may still be lower."]}, "run_times": {"this_property": ["Our DFT code, r²SCAN single point with Bader charges (14 atoms, 400 k-points, spin-polarised): 1.9 min on 16 vCPUs (Intel Xeon)."]}}